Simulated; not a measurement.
{"formula": "Ca3MgO4", "space_group": "Pmmm", "property": "Seebeck coefficient against doping and temperature", "of": {"carriers": "electrons"}, "method": {"name": "Boltzmann equation at a constant relaxation time, on HSE06's bands with spin–orbit coupling, as our own script fitted them to its levels and r²SCAN's", "program": "The DFT code and BoltzTraP2 26.3.1", "known_error": "In our only tests with gaps over 1 eV in r²SCAN, on three oxides and TiCoSb, whose gaps reach 2.2 eV, it fell short of all 14 measured coefficients, typically by a third."}, "notes": ["BoltzTraP2 interpolated the bands from 244 k-points that symmetry leaves distinct, and misses further points near the edges by about 1 meV.", "Each mass is that of one parabolic band with as many electrons and the same conductivity or Seebeck coefficient.", "The values without an axis are for grains of all orientations side by side.", "While one sign of carrier conducts, the coefficient depends on how the relaxation time changes with energy, and not on its length. The second set of values has scattering in proportion to the density of states, which in doped crystals missed measurements by more, nearly always falling short, and sometimes had the wrong sign.", "Doping only moves the Fermi level in the static crystal's bands, which is crude at 10²¹ per cm³. Phonon drag and polarons are left out, and whether the crystal can be so doped or so heated isn't calculated.", "The remaining notes are on the crystal's structure and ground state.", "The gap in r²SCAN is typically 20 to 30% too narrow, by our tests."], "values": {"net_doping_per_cm3": [1e+18, 1e+19, 1e+20, 1e+21], "seebeck_coefficient_microvolt_per_K": {"300 K": [-454, -263, -121, -44], "600 K": [-582, -387, -210, -85], "900 K": [-658, -461, -272, -121]}, "seebeck_coefficient_with_scattering_by_density_of_states_microvolt_per_K": {"300 K": [-382, -193, -57, -21], "600 K": [-488, -293, -126, -42], "900 K": [-559, -363, -182, -67]}, "seebeck_coefficient_by_axis_microvolt_per_K": {"a": {"300 K": [-458, -268, -128, -44], "600 K": [-591, -396, -217, -86], "900 K": [-666, -468, -279, -124]}, "b": {"300 K": [-448, -256, -110, -45], "600 K": [-569, -374, -198, -85], "900 K": [-647, -450, -264, -121]}, "c": {"300 K": [-459, -269, -130, -44], "600 K": [-593, -398, -218, -83], "900 K": [-664, -467, -276, -116]}}, "conductivity_over_relaxation_time_1e18_per_ohm_m_s": {"300 K": [0.045, 0.44, 4.4, 43], "600 K": [0.044, 0.44, 4.4, 43], "900 K": [0.043, 0.43, 4.3, 42]}, "conductivity_over_relaxation_time_by_axis_1e18_per_ohm_m_s": {"a": {"300 K": [0.041, 0.41, 4.2, 46], "600 K": [0.043, 0.43, 4.4, 45], "900 K": [0.044, 0.44, 4.4, 45]}, "b": {"300 K": [0.061, 0.61, 5.6, 47], "600 K": [0.055, 0.55, 5.3, 47], "900 K": [0.052, 0.52, 5.0, 47]}, "c": {"300 K": [0.031, 0.31, 3.3, 36], "600 K": [0.033, 0.33, 3.4, 36], "900 K": [0.034, 0.34, 3.5, 35]}}, "fermi_level_above_the_conduction_band_bottom_eV": {"300 K": [-0.07, 0.0, 0.1, 0.33], "600 K": [-0.2, -0.08, 0.06, 0.32], "900 K": [-0.36, -0.18, 0.01, 0.3]}, "conductivity_mass_in_electron_masses": {"300 K": [0.63, 0.64, 0.65, 0.65], "600 K": [0.64, 0.64, 0.65, 0.66], "900 K": [0.65, 0.65, 0.65, 0.67]}, "seebeck_mass_in_electron_masses": {"300 K": [0.73, 0.76, 0.98, 1.5], "600 K": [1.0, 1.0, 1.1, 1.5], "900 K": [1.2, 1.2, 1.3, 1.5]}, "highest_power_factor_over_relaxation_time_1e10_W_per_m_K2_s": {"300 K": 8.6, "600 K": 31, "900 K": 61}, "doping_at_that_power_factor_per_cm3": {"300 K": 8e+20, "600 K": 1e+21, "900 K": 1e+21}, "seebeck_coefficient_at_that_power_factor_microvolt_per_K": {"300 K": -50, "600 K": -85, "900 K": -121}, "with_a_coefficient_of_at_least_100_microvolt_per_K": {"highest_power_factor_over_relaxation_time_1e10_W_per_m_K2_s": {"300 K": 7.2, "600 K": 30}, "doping_at_that_power_factor_per_cm3": {"300 K": 2e+20, "600 K": 7e+20}, "seebeck_coefficient_at_that_power_factor_microvolt_per_K": {"300 K": -100, "600 K": -101}}, "gap_of_these_bands_eV": 5.61}, "structure": {"cell": {"a": 3.284, "b": 4.7, "c": 6.607}, "sites": [["Ca", "1a", 0, 0, 0], ["Ca", "2t", 0.5, 0.5, 0.2577], ["Mg", "1c", 0, 0, 0.5], ["O", "1e", 0, 0.5, 0], ["O", "1g", 0, 0.5, 0.5], ["O", "2s", 0.5, 0, 0.2707]], "relaxed_in": "r²SCAN", "starting_structure": "a calculated one from the Open Quantum Materials Database"}, "ground_state": {"method": "r²SCAN", "program": "dft", "energy_above_hull_meV_per_atom": 85, "magnetic_order": "none"}, "notes_on_the_results": {"notes": ["The bands are r²SCAN's, corrected by a fit to HSE06's own levels at 65 k-points. Near the edges the fit misses a point that is left out of it by about 4 meV, on average.", "The bands have a gap of 5.61 eV, against a gap of 4.48 eV in r²SCAN with spin–orbit coupling.", "Within 0.3 eV of their bottom, the conduction bands have minima at the zone-boundary point k = (0.5, 0, 0) (one valley), at Γ (one valley, 0.08 eV higher), at Γ (one valley, 0.14 eV higher) and at the zone-boundary point k = (0.5, 0, 0) (one valley, 0.26 eV higher). Here k is in the reciprocal axes of the conventional cell. Valleys with a barrier of under 15 meV between them count as one.", "The highest power factor is sought among the dopings of 10¹⁷ to 10²¹ per cm³ that give the coefficient the carriers' own sign, and leave the Fermi level within 0.5 eV of the gap. At 600 and 900 K it is still rising at one of those limits. At 300 and 600 K its coefficient is under 100 μV/K in size, so the carriers' own conduction of heat would leave a poor thermoelectric."]}, "run_times": {"this_property": ["r²SCAN+SOC single point with band energies, 3 runs (8 atoms, 96 k-points): from 9 s (bands at 66 k-points) to 12 s (bands at 143 k-points) on 16 vCPUs, summing to 33 s.", "r²SCAN+SOC single point with band energies (8 atoms, 96 k-points, bands at 22 k-points): 16 s on 4 vCPUs (AMD EPYC).", "Gaussian-process model of a hybrid's correction to the bands, 3 runs: 1 to 3 s each on 4 vCPUs (Intel Xeon), summing to 6 s.", "HSE06+SOC single point with band energies, 2 runs (8 atoms, 64 k-points, light settings): 40 s (bands at 24 k-points) and 40 s (bands at 19 k-points) on 16 vCPUs (AMD EPYC).", "BoltzTraP2, band interpolation and Boltzmann transport (8 atoms, 10 bands, 244 irreducible k-points): 11 s on 4 vCPUs (Intel Xeon).", "BoltzTraP2, band interpolation and search for valleys (8 atoms, 10 bands, 244 irreducible k-points): 4 s on 4 vCPUs (Intel Xeon).", "Together these used 33 vCPU-minutes."]}}